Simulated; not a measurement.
{"material": "amorphous Ga₆₆Sn₁₉Si₁₅ oxide", "family": "amorphous oxide semiconductors", "design": {"base": "Ga", "second": "Sn", "second_percent": 19, "third": "Si", "third_percent": 15, "fourth": null, "fourth_percent": 0}, "nominal_atomic_percent": {"Ga": 24.72, "O": 62.55, "Si": 5.62, "Sn": 7.12}, "method": "One cell of this glass, which learned potentials quenched from the melt and DFT then relaxed. One cell's values scatter about the glass's. Springs kept the hot anions from pairing. So fast a quench leaves more disorder than a real glass has, and the composition may really crystallise or unmix. VASP then calculated the cells in r²SCAN+rVV10 at one k-point, without spin. A cell counts as relaxed if no force is over 0.15 eV/Å. A learned potential proposes how the ions follow a strain or a field, and directions in which it slides are pinned. That can leave one cell's modulus a fifth too high. The moduli are Voigt's averages, an upper bound. Neighbours are counted within 1.32 times the cation's usual distance to its three nearest anions, and their means are over the cations. The mean bond length averages each kind of bond's median. The formation energy is from the elements' crystals and molecules, whose runs had their own cutoff and k-meshes, with no correction. The electrons' responses are plain r²SCAN's. The spectrum is of independent electrons on a finer mesh, with the empty bands raised by HSE06's shift. Tauc's line is fitted where α is 30,000 to 200,000 per cm, and no gap is given where it ends well below the cells' lowest transitions. The index is at 633 nm, from ε∞ in a finite field, with that spectrum's dispersion.", "check_against_measurements": {"summary": "Against measurements on dense films and bulk glasses of oxides and oxynitrides, this method's mean error, and its root-mean-square error in a change, were: density 1% low and 5% (45 cases); Young's modulus 18% low and 21% (29 cases); index 1% high and 3% (34 cases); dielectric constant κ 3% low and 37% (76 cases); Tauc gap 13% low and 23% (31 cases, and 1 with no value). Over amorphous materials of all sorts, they were 1% high and 2% for 50 bond lengths, and 1% high and 13% for 53 coordination numbers. No formation energy or thermal conductivity was compared.", "properties": {"density": {"bar": "met", "least_change_taken_as_resolved": "12%"}, "Young's modulus": {"bar": "missed, with an error in a change of 21% (23% among films), against a bar of 11% and 64% for predicting no change", "least_change_taken_as_resolved": "26%"}, "refractive index": {"bar": "missed, with an error in a change of 4.1% among films, against a bar of 3.5% and 19% for predicting no change", "least_change_taken_as_resolved": "7%"}, "dielectric constant κ": {"bar": "missed, with an error in a change of 37% (45% among films), against a bar of 15% and 90% for predicting no change", "least_change_taken_as_resolved": "57%"}, "mean bond length": {"bar": "missed, with an error in a change of 2.7% among films, against a bar of 2% and 22% for predicting no change", "least_change_taken_as_resolved": "4%"}, "mean coordination number": {"bar": "missed, with an error in a change of 13% (15% among films), against a bar of 10% and 69% for predicting no change", "least_change_taken_as_resolved": "17%"}}}, "atoms_in_the_cell": {"Ga": 24, "O": 60, "Si": 5, "Sn": 7}, "density_g_per_cm3": 5.141, "youngs_modulus_gpa": 117.873, "mean_coordination": 4.806, "mean_bond_length_angstrom": 1.911, "formation_energy_ev_per_atom": -2.069, "bulk_modulus_gpa": 98.932, "shear_modulus_gpa": 45.286, "failures": [], "structure_from_the_learned_potential": {"cubic_cell_side_angstrom": 10.557, "positions_angstrom": {"Ga": [[2.018, 5.678, 3.916], [10.035, 6.926, 1.23], [3.73, 1.961, 1.594], [9.379, 4.899, 3.055], [3.037, 3.691, 9.207], [6.344, 0.611, 0.975], [4.25, 9.306, 1.251], [2.037, 0.323, 7.148], [4.324, 5.07, 1.514], [1.578, 1.192, 4.005], [5.693, 1.991, 8.55], [6.677, 3.26, 2.486], [9.76, 1.704, 5.895], [9.025, 0.684, 3.085], [8.559, 8.007, 4.54], [10.229, 10.35, 8.451], [0.167, 3.148, 8.616], [5.194, 9.873, 8.668], [9.352, 1.434, 0.366], [7.17, 3.427, 5.502], [0.963, 9.652, 1.633], [2.898, 3.013, 6.559], [2.11, 8.585, 9.792], [7.205, 6.647, 2.035]], "O": [[8.659, 3.881, 4.491], [4.845, 5.447, 3.32], [9.082, 6.867, 2.947], [7.832, 0.523, 10.38], [8.262, 6.35, 5.583], [3.961, 8.276, 10.152], [9.836, 10.466, 1.548], [1.242, 9.938, 3.453], [6.779, 7.759, 3.506], [6.313, 9.29, 1.02], [10.113, 1.47, 9.269], [2.498, 9.935, 0.732], [7.394, 8.548, 6.206], [10.445, 3.201, 6.712], [2.482, 1.391, 5.583], [2.124, 9.181, 5.684], [6.219, 0.481, 7.498], [5.47, 10.003, 4.466], [3.34, 4.052, 4.991], [5.089, 3.294, 1.563], [1.217, 4.178, 9.758], [10.463, 5.193, 1.558], [5.177, 0.753, 9.863], [2.198, 2.164, 2.623], [9.233, 8.976, 8.928], [2.527, 4.918, 2.189], [5.68, 6.363, 0.976], [8.306, 9.981, 4.199], [4.736, 0.518, 1.918], [7.644, 4.78, 2.217], [4.24, 8.346, 2.781], [2.214, 7.27, 8.26], [6.804, 3.181, 9.304], [2.288, 6.452, 5.856], [4.361, 2.999, 7.838], [2.455, 4.617, 7.584], [8.318, 7.28, 0.568], [10.286, 8.285, 5.074], [1.707, 7.443, 3.48], [1.435, 9.861, 8.657], [0.09, 5.929, 7.36], [0.722, 8.091, 0.582], [1.949, 2.11, 7.986], [0.35, 4.96, 4.321], [0.018, 0.311, 6.723], [4.789, 6.835, 7.628], [10.092, 2.623, 1.497], [6.956, 5.795, 8.592], [3.786, 9.765, 7.518], [4.925, 7.592, 5.269], [6.318, 8.422, 8.971], [7.876, 1.661, 5.754], [3.977, 5.124, 10.122], [10.296, 1.557, 4.14], [5.819, 3.094, 4.212], [5.839, 4.93, 5.791], [7.978, 4.085, 7.033], [2.804, 2.626, 0.202], [9.218, 4.179, 9.257], [7.519, 1.61, 2.238]], "Si": [[1.682, 6.01, 7.344], [4.846, 4.46, 4.561], [5.341, 8.467, 3.922], [7.758, 4.301, 8.656], [1.164, 8.587, 4.485]], "Sn": [[6.555, 6.719, 6.619], [6.934, 10.423, 5.7], [7.808, 8.992, 10.217], [5.208, 6.664, 9.6], [1.226, 3.651, 1.164], [3.447, 8.004, 6.603], [9.679, 4.945, 5.975]]}}, "structure_relaxed_by_dft": {"cubic_cell_side_angstrom": 10.52, "positions_angstrom": {"Ga": [[2.023, 5.646, 3.913], [10.022, 6.881, 1.22], [3.718, 1.935, 1.57], [9.344, 4.872, 3.055], [3.049, 3.691, 9.159], [6.323, 0.614, 0.978], [4.244, 9.283, 1.258], [2.055, 0.324, 7.102], [4.317, 5.062, 1.496], [1.565, 1.196, 3.981], [5.675, 1.971, 8.537], [6.646, 3.249, 2.491], [9.714, 1.709, 5.866], [8.996, 0.68, 3.057], [8.534, 7.986, 4.537], [10.199, 10.294, 8.381], [0.189, 3.127, 8.582], [5.134, 9.806, 8.702], [9.3, 1.432, 0.333], [7.117, 3.405, 5.516], [0.949, 9.616, 1.61], [2.874, 3.021, 6.521], [2.11, 8.559, 9.75], [7.194, 6.632, 2.033]], "O": [[8.606, 3.843, 4.487], [4.865, 5.441, 3.3], [9.072, 6.853, 2.941], [7.778, 0.531, 10.29], [8.214, 6.314, 5.549], [3.99, 8.311, 10.071], [9.754, 10.382, 1.506], [1.192, 9.908, 3.437], [6.762, 7.738, 3.504], [6.316, 9.25, 1.034], [10.073, 1.452, 9.204], [2.497, 9.929, 0.733], [7.377, 8.516, 6.218], [10.433, 3.202, 6.677], [2.509, 1.401, 5.536], [2.143, 9.163, 5.631], [6.191, 0.452, 7.512], [5.433, 9.959, 4.477], [3.29, 4.092, 4.943], [5.073, 3.281, 1.538], [1.226, 4.187, 9.721], [10.433, 5.145, 1.553], [5.119, 0.757, 9.869], [2.182, 2.175, 2.597], [9.232, 8.907, 8.893], [2.526, 4.915, 2.169], [5.665, 6.367, 0.976], [8.279, 9.95, 4.199], [4.729, 0.509, 1.963], [7.617, 4.765, 2.206], [4.212, 8.293, 2.769], [2.203, 7.251, 8.254], [6.756, 3.184, 9.315], [2.241, 6.462, 5.841], [4.361, 2.995, 7.782], [2.432, 4.616, 7.539], [8.305, 7.239, 0.552], [10.257, 8.24, 5.103], [1.675, 7.408, 3.444], [1.446, 9.841, 8.619], [0.053, 5.925, 7.365], [0.751, 8.043, 0.565], [1.944, 2.102, 7.952], [0.343, 4.937, 4.318], [0.032, 0.298, 6.652], [4.764, 6.819, 7.611], [10.075, 2.574, 1.488], [6.94, 5.777, 8.574], [3.781, 9.745, 7.47], [4.907, 7.541, 5.254], [6.33, 8.385, 8.94], [7.829, 1.649, 5.773], [3.968, 5.13, 10.072], [10.252, 1.585, 4.105], [5.765, 3.069, 4.208], [5.799, 4.907, 5.79], [7.956, 4.065, 7.036], [2.808, 2.601, 0.169], [9.195, 4.133, 9.267], [7.501, 1.606, 2.222]], "Si": [[1.646, 6.01, 7.334], [4.822, 4.455, 4.54], [5.313, 8.427, 3.91], [7.736, 4.282, 8.661], [1.151, 8.553, 4.464]], "Sn": [[6.527, 6.692, 6.6], [6.899, 10.379, 5.708], [7.81, 8.962, 10.186], [5.22, 6.649, 9.568], [1.236, 3.624, 1.152], [3.433, 7.979, 6.579], [9.633, 4.932, 5.962]]}}, "run_times": ["melt and quench on the learned potential PET-MAD-S 1.6 (with VASP's single points, to correct its pressure), 6 runs (96 to 104 atoms): 2,613 to 4,400 s each on 16 vCPUs (AMD EPYC, Intel Xeon).", "r²SCAN+rVV10 relaxation in VASP, 6 runs (96 to 104 atoms): 520 to 2,555 s each on 16 vCPUs (AMD EPYC, Intel Xeon).", "r²SCAN response to a field in VASP, 4 runs (96 to 104 atoms): 1,334 to 3,809 s each on 16 vCPUs (AMD EPYC, Intel Xeon).", "r²SCAN+rVV10 force constants in VASP, 4 runs (96 to 104 atoms): 1,231 to 2,002 s each on 16 vCPUs (AMD EPYC, Intel Xeon).", "r²SCAN+rVV10 elastic constants in VASP, 6 runs (96 to 104 atoms): 2,295 to 3,691 s each on 16 vCPUs (AMD EPYC, Intel Xeon).", "HSE06 levels in VASP, 4 runs (96 to 104 atoms): 237 to 389 s each on 16 vCPUs (AMD EPYC, Intel Xeon).", "r²SCAN optical spectrum in VASP, 4 runs (96 to 104 atoms): 1,483 to 2,828 s each on 16 vCPUs (AMD EPYC, Intel Xeon)."]}